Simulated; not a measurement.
{"formula": "Ta4Nb4Pt", "space_group": "I4/mmm", "property": "electric field gradients and quadrupole couplings", "method": {"name": "r²SCAN", "program": "dft", "known_error": "These runs use's own PAW data, which differ from the ground state's."}, "notes": ["The gradients are for atoms at rest. Vzz is the tensor's principal value of largest size. A coupling is the size of eQVzz/h, for the isotope's tabulated quadrupole moment Q (Stone, IAEA, INDC(NDS)-0833, 2021).", "Spin–orbit coupling is left out, which can move the gradients at and beside Ta and Pt. In our tests it moved some heavy elements' by next to nothing, and Bi's in Bi₂Se₃ by over half.", "We haven't compared a gradient at Pt with measurement, so the known error doesn't cover it."], "caution": "Some of these results are doubtful; see the notes after them.", "values": {"sites": {"Ta": {"Vzz_1e21_V_per_m2": 2.64, "asymmetry": 0.09, "isotope": "181Ta", "quadrupole_coupling_size_MHz": 202, "highest_NQR_line_MHz": 43.3}, "Nb": {"Vzz_1e21_V_per_m2": 5.17, "asymmetry": 0.11, "isotope": "93Nb", "quadrupole_coupling_size_MHz": 40.0, "highest_NQR_line_MHz": 6.66}, "Pt": {"Vzz_1e21_V_per_m2": 24.4, "asymmetry": 0.0, "Vzz_axis": "along c"}}}, "structure": {"cell": {"a": 9.709, "c": 3.36}, "sites": [["Ta", "8h", 0.3342, 0.3342, 0], ["Nb", "8i", 0.3313, 0, 0], ["Pt", "2a", 0, 0, 0]], "relaxed_in": "r²SCAN", "starting_structure": "a guess, made by putting other elements into another crystal's structure, and relaxing or resizing it with learned potentials"}, "ground_state": {"method": "r²SCAN", "program": "dft", "energy_above_hull_meV_per_atom": 0, "magnetic_order": "none"}, "notes_on_the_results": {"notes": ["By Löwdin's projections in the DFT code, Pt's d orbitals hold 8.79 electrons, and dxy + dx²−y² − (dxz + dyz)/2 − dz² is −0.06, with z along the axis of Vzz. These counts move charge from anions to cations, so they compare only between sites with like neighbours, and to about 0.03 electron. A positive imbalance makes Vzz more positive, but uneven p orbitals, which aren't counted, often outweigh it.", "The gradient at Pt is what is left of large parts that cancel.", "At Ta and Nb, a coarser mesh of k-points may change the gradient by up to a quarter, or by 0.04 × 10²¹ V/m² where it is small."]}, "run_times": {"this_property": ["r²SCAN single point with electric field gradients (9 atoms, 2,592 k-points): 51 s on 4 vCPUs (Intel Xeon).", "r²SCAN single point with electric field gradients on a coarser k-mesh as a check (9 atoms, 1,280 k-points): 75 s on 4 vCPUs (Intel Xeon).", "r²SCAN single point (9 atoms, 648 k-points): 24 s on 4 vCPUs (AMD EPYC).", "Together these used 10 vCPU-minutes."]}}